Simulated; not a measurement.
{"formula": "C9H8N3O5SV", "space_group": "P2_1/m", "property": "effective masses", "method": {"name": "r²SCAN+rVV10 without spin–orbit coupling or phonons, as the bare bands' conductivity masses, averaged over each edge's carriers at 300 K", "program": "The DFT code and BoltzTraP2 26.3.1"}, "notes": ["A carrier's mass is the harmonic mean over directions.", "The distance to the next band is the least at one k-point, among the states within 0.1 eV of the edge.", "Coordinates of k are in the reciprocal axes of the conventional cell."], "caution": "Some of these results are doubtful; see the notes after them.", "structure": {"cell": {"a": 6.76, "b": 6.575, "c": 12.482, "beta": 93.68}, "sites": [["V", "2e", 0.2438, 0.25, 0.2389], ["C", "2e", 0.2833, 0.25, 0.9067], ["C", "2e", 0.3199, 0.25, 0.0175], ["C", "2e", 0.4583, 0.25, 0.4702], ["C", "2e", 0.4459, 0.25, 0.8425], ["C", "2e", 0.5208, 0.25, 0.0619], ["C", "2e", 0.6399, 0.25, 0.5248], ["C", "2e", 0.6525, 0.25, 0.3318], ["C", "2e", 0.6454, 0.25, 0.888], ["C", "2e", 0.6834, 0.25, -0.0036], ["O", "2e", 0.0822, 0.25, 0.6483], ["O", "2e", 0.1807, 0.25, 0.0859], ["O", "2e", 0.4269, 0.25, 0.7367], ["O", "4f", 0.1347, 0.0471, 0.2799], ["N", "2e", 0.466, 0.25, 0.3614], ["N", "2e", 0.528, 0.25, 0.1696], ["N", "2e", 0.6944, 0.25, 0.2271], ["H", "2e", 0.1328, 0.25, 0.8712], ["H", "2e", 0.2816, 0.25, 0.7063], ["H", "2e", 0.3164, 0.25, 0.5058], ["H", "2e", 0.6705, 0.25, 0.6106], ["H", "2e", 0.7626, 0.25, 0.833], ["H", "2e", 0.8332, 0.25, 0.0331], ["H", "4f", 0.0072, 0.1309, 0.6722], ["S", "2e", 0.8264, 0.25, 0.4379]], "relaxed_in": "r²SCAN+rVV10", "starting_structure": "a measured one from the Crystallography Open Database"}, "values": {"electron_mass_mₑ": 2.3, "electron_masses_by_direction_mₑ": {"normal to the ab plane": 1.0, "along b": 3.4, "along a": 25}, "electron_density_of_states_mass_mₑ": 4.4, "effective_density_of_conduction_states_at_300_K_per_cm3": 2.3e+20, "conduction_bottom_at": "near k = (0.21, 0, −0.06)", "distance_to_the_next_conduction_band_eV": 0.34, "hole_mass_mₑ": 3.6, "hole_masses_by_direction_mₑ": {"along b": 2.4, "normal to the ab plane": 2.6, "along a": 21}, "hole_density_of_states_mass_mₑ": 3.7, "effective_density_of_valence_states_at_300_K_per_cm3": 1.8e+20, "valence_top_at": "Γ", "distance_to_the_next_valence_band_eV": 0.1}, "ground_state": {"method": "r²SCAN+rVV10", "program": "dft", "energy_above_hull_meV_per_atom": 257, "magnetic_order": "none"}, "notes_on_the_results": {"notes": ["The conduction band comes within 0.02 eV of its bottom at Γ too.", "The remaining notes are on the crystal's structure and ground state.", "Its volume ends 6% smaller than in the measured structure from which it began. The calculation leaves out thermal and zero-point expansion.", "In our tests on crystals of molecules, so narrow a gap in r²SCAN+rVV10 was typically 25 to 40% narrower than HSE06's."], "on_the_method": {"known_error": "We have no test on crystals of molecules or on bands as narrow as its holes', whose masses depend strongly on the functional, and whose real carriers often hop as small polarons."}}, "run_times": {"this_property": ["r²SCAN+rVV10 single point with band energies, 6 runs (54 atoms, 48 k-points): from 10 s (bands at 1 k-point) to 58 s (bands at 320 k-points) on 16 vCPUs, summing to 3.5 min.", "BoltzTraP2, band interpolation and Boltzmann transport (54 atoms, 4 bands, 489 irreducible k-points): 3 s on 4 vCPUs (AMD EPYC).", "Together these used 56 vCPU-minutes."]}}